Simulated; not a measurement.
{"formula": "Zr(IO3)4", "space_group": "P4/n", "property": "electric field gradients and quadrupole couplings", "method": {"name": "r²SCAN+rVV10", "program": "dft", "known_error": "In our tests on 74 crystals, 83 quadrupole couplings of various elements lay typically 10% from the measured ones, and within 25% four times in five, though small ones can be far off."}, "notes": ["The gradients are for atoms at rest. Vzz is the tensor's principal value of largest size. A coupling is the size of eQVzz/h, for the isotope's tabulated quadrupole moment Q (Stone, IAEA, INDC(NDS)-0833, 2021). A site's number counts its element's sites in the structure's order.", "Spin–orbit coupling is left out, which can move the gradients at and beside I. In our tests it moved some heavy elements' by next to nothing, and Bi's in Bi₂Se₃ by over half.", "The remaining notes are on the crystal's structure and ground state.", "The gap in r²SCAN+rVV10 is typically 20 to 30% too narrow, by our tests."], "values": {"sites": {"Zr": {"Vzz_1e21_V_per_m2": 5.54, "asymmetry": 0.0, "isotope": "91Zr", "quadrupole_coupling_size_MHz": 23.6, "highest_NQR_line_MHz": 7.07}, "I": {"Vzz_1e21_V_per_m2": -55.6, "asymmetry": 0.22, "Vzz_axis": "at 48° to its shortest bond (to O)", "isotope": "127I", "quadrupole_coupling_size_MHz": 926, "highest_NQR_line_MHz": 275}, "O1": {"Vzz_1e21_V_per_m2": 15.0, "asymmetry": 0.25, "isotope": "17O", "quadrupole_coupling_size_MHz": 9.3, "highest_NQR_line_MHz": 2.76}, "O2": {"Vzz_1e21_V_per_m2": 14.8, "asymmetry": 0.27, "isotope": "17O", "quadrupole_coupling_size_MHz": 9.14, "highest_NQR_line_MHz": 2.7}, "O3": {"Vzz_1e21_V_per_m2": 13.2, "asymmetry": 0.13, "isotope": "17O", "quadrupole_coupling_size_MHz": 8.17, "highest_NQR_line_MHz": 2.44}}}, "structure": {"origin_choice": 2, "cell": {"a": 8.375, "c": 7.362}, "sites": [["Zr", "2c", 0.25, 0.25, 0.0582], ["I", "8g", 0.0016, 0.0319, 0.7276], ["O", "8g", -0.0006, 0.6506, 0.4481], ["O", "8g", 0.0428, 0.1765, 0.2211], ["O", "8g", 0.045, 0.34, 0.9037]], "relaxed_in": "r²SCAN+rVV10", "starting_structure": "a measured one from the Crystallography Open Database"}, "ground_state": {"method": "r²SCAN+rVV10", "program": "dft", "energy_above_hull_meV_per_atom": 0, "magnetic_order": "none"}, "notes_on_the_results": {"notes": ["By Löwdin's projections, I's p orbital along the axis of Vzz holds 1.13 electrons, and the two across it 0.84 each on average. These counts move charge from anions to cations, so they compare only between sites with like neighbours, and to about 0.03 electron. In our tests such counts followed large changes of a gradient, but not always those of about 10%."]}, "run_times": {"this_property": ["r²SCAN+rVV10 single point with electric field gradients (34 atoms, 96 k-points): 15 s on 16 vCPUs (AMD EPYC).", "r²SCAN+rVV10 single point (34 atoms, 96 k-points): 20 s on 16 vCPUs (AMD EPYC).", "Together these used 9.3 vCPU-minutes."]}}